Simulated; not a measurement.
{"material": "Nb(110) on La₂O₃(0001) (A-type sesquioxide structure)", "family": "metal films on oxides and halides", "design": {"metal": "Nb(110)", "substrate": "La2O3(0001)"}, "interface": "Nb(110) on La₂O₃(0001) (A-type sesquioxide structure)", "metal_structure": "bcc", "model": "A clean film on a clean face, at 0 K. It is strained to a common cell with at least six of its atoms to a layer, and never to a smaller one or a multiple of that, even where the two lattices match, so it usually meets the face at many different sites. The work of adhesion is the work to part them, or twice the metal's surface energy if that is less. The contact angle follows from it by the Young–Dupré equation.", "method": "r²SCAN+rVV10 with PAW at 450 eV, in the DFT code. The learned potential PET-MAD searched for the face's reconstruction and the film's placing, and DFT relaxed the lowest that it found, with the ceramic's lower half held and the film's outer layers rigid. There is no dipole correction. Each material's crystal and surface energy, and an insulator's band edges, were calculated once beforehand, and aren't among this design's timed runs.", "check_against_measurements": {"summary": "The work of adhesion was compared with published wetting, mostly read at second hand (Harding 1970, Ogino 1973, Li 1992, Gladkikh 2015, and others). Nearly all is of liquid drops, whose works were divided by 0.78, the median ratio of the liquids' measured tensions to the calculated surface energies. On 46 pairs, changes were 0.73 J/m² off, against 0.84 for predicting none, but changes of substrate alone were no better than predicting none, and Fe, Co and Ni on silica came out about 1 J/m² too low. So the least change is supported only for a change of metal. A single contact angle, fitted to all pairs, does better, at 0.60. Pairs that reacted in the laboratory were left out, though some are allowed here, such as Ti on MgO. The angle was not scored, and the height and the barrier are unchecked. Three pairs that were found later, on Y₂O₃ and BaTiO₃, were missed by 0.4 to 0.6 J/m², and leave those figures nearly as they are. Only 16 of the listed crystals were compared, so the rest are unchecked, as are films of Sb, Bi and compounds.", "properties": {"work of adhesion": {"bar": "missed, with an error in a change of 0.73 J/m² where at most 0.45 was allowed, and 73% of signs right where 80% were needed", "least_change_taken_as_resolved": "0.8 J/m²"}}, "failed": {"a work of adhesion's change between two substrates": "an error in a change of 0.68 J/m², against a bar of 0.45 and 0.60 for predicting no change"}}, "work_of_adhesion_J_per_m2": 1.61, "work_to_part_J_per_m2": 1.61, "work_to_part_before_sides_relax_J_per_m2": 2.73, "work_to_part_by_PET_MAD_J_per_m2": 1.4, "contact_angle_degrees": 110, "metal_surface_energy_J_per_m2": 2.48, "ceramic_surface_energy_mean_of_both_faces_J_per_m2": 0.98, "first_layer_above_highest_ceramic_atom_angstrom": 1.45, "first_layer_to_nearest_ceramic_atom": {"Nb–O": {"least_angstrom": 2.15, "mean_angstrom": 2.26}, "Nb–La": {"least_angstrom": 3.01, "mean_angstrom": 3.21}}, "area_angstrom2": 93.6, "film_principal_strains": [0.0324, -0.0165], "angle_as_laid_between_film_shortest_in_plane_bond_and_face_shortest_repeat_degrees": 23.4, "k_mesh": [4, 2, 1], "electron_barrier_with_HSE06_edges_eV": 1.04, "ceramic_HSE06_gap_on_its_mesh_eV": 5.29, "barrier_range_over_the_middle_atoms_eV": 0.34, "barrier_definition": "The bulk's HSE06 conduction edge, lined up on the electrostatic potential at the slab's middle atoms, less the slab's r²SCAN+rVV10 Fermi level. The range is the span of those atoms' line-ups. That span is between single sites of a thin, relaxed slab, and isn't the mean's error. In 101 test designs the innermost atoms alone moved the mean by at most about 0.25 eV.", "bulk_HSE06_and_r2SCAN_edges_seconds_on_16_CPUs": 53, "structure_relaxed_by_PET_MAD": {"cell_angstrom": [[0.0, 6.805, 0.0], [-13.75, 3.402, 0.0], [0.0, 0.0, 30.631]], "elements": ["O", "O", "O", "O", "O", "O", "O", "La", "La", "La", "La", "La", "La", "La", "O", "O", "O", "O", "O", "O", "O", "La", "La", "La", "La", "La", "La", "La", "O", "O", "O", "O", "O", "O", "O", "O", "O", "O", "O", "O", "O", "O", "La", "La", "La", "La", "La", "La", "La", "O", "O", "O", "O", "O", "O", "O", "La", "La", "La", "La", "La", "La", "La", "O", "O", "O", "O", "O", "O", "O", "Nb", "Nb", "Nb", "Nb", "Nb", "Nb", "Nb", "Nb", "Nb", "Nb", "Nb", "Nb", "Nb", "Nb", "Nb", "Nb", "Nb", "Nb", "Nb", "Nb", "Nb", "Nb", "Nb", "Nb", "Nb", "Nb", "Nb", "Nb", "Nb", "Nb", "Nb", "Nb", "Nb", "Nb", "Nb", "Nb", "Nb", "Nb", "Nb", "Nb", "Nb", "Nb", "Nb", "Nb", "Nb", "Nb", "Nb", "Nb"], "positions_angstrom": [[-9.816, 5.675, 5.5], [-11.78, 9.077, 5.5], [-5.888, 5.675, 5.5], [-7.852, 2.272, 5.5], [-13.745, 5.675, 5.5], [-1.959, 5.675, 5.5], [-3.923, 2.272, 5.5], [-7.84, 4.549, 6.103], [-9.804, 7.951, 6.103], [-3.911, 4.549, 6.103], [-5.876, 7.951, 6.103], [-11.768, 4.549, 6.103], [-13.733, 7.951, 6.103], [-1.947, 1.147, 6.103], [-9.841, 3.388, 7.606], [-11.805, 6.79, 7.606], [-5.912, 3.388, 7.606], [-7.876, 6.79, 7.606], [-0.019, 6.79, 7.606], [-1.983, 3.388, 7.606], [-3.948, 6.79, 7.606], [-9.818, 5.673, 9.084], [-11.782, 9.076, 9.084], [-5.889, 5.673, 9.084], [-7.853, 2.271, 9.084], [-13.746, 5.673, 9.084], [-1.96, 5.673, 9.084], [-3.925, 2.271, 9.084], [-7.857, 4.536, 9.743], [-9.822, 7.939, 9.743], [-3.929, 4.536, 9.743], [-5.893, 7.939, 9.743], [-11.786, 4.536, 9.743], [-0.0, 4.536, 9.743], [-1.964, 1.134, 9.743], [-9.825, 5.695, 11.583], [-11.78, 9.052, 11.603], [-5.906, 5.672, 11.567], [-7.85, 2.253, 11.609], [0.007, 2.274, 11.567], [-1.942, 5.666, 11.586], [-3.946, 2.282, 11.57], [-7.878, 4.538, 12.177], [-9.812, 7.95, 12.18], [-3.937, 4.559, 12.131], [-5.876, 7.92, 12.16], [-11.78, 4.531, 12.181], [-13.746, 7.922, 12.152], [-1.973, 1.149, 12.133], [-9.834, 3.494, 13.832], [-11.841, 6.674, 13.917], [-5.854, 3.468, 13.893], [-7.839, 6.681, 13.894], [-0.019, 0.078, 13.864], [-1.999, 3.375, 13.797], [-3.883, 6.821, 13.733], [-9.832, 5.636, 15.204], [-11.836, 8.991, 15.274], [-5.906, 5.648, 15.213], [-7.782, 2.19, 15.27], [-0.054, 2.266, 15.185], [-1.985, 5.727, 15.049], [-3.912, 2.359, 15.106], [-8.045, 4.462, 16.608], [-9.805, 7.939, 15.822], [-3.879, 4.78, 16.324], [-5.69, 7.888, 15.829], [-11.766, 4.444, 16.693], [-0.15, 4.517, 15.812], [-2.086, 1.096, 16.423], [-11.995, 12.886, 18.155], [-9.78, 11.24, 18.155], [-7.496, 9.681, 18.232], [-18.756, 14.567, 18.137], [-16.46, 12.799, 18.051], [-14.367, 11.161, 18.122], [-12.012, 9.607, 18.286], [-9.778, 14.664, 17.89], [-7.553, 12.858, 18.126], [-19.189, 11.31, 17.891], [-16.679, 16.34, 18.003], [-14.159, 14.664, 17.864], [-12.056, 14.656, 20.484], [-9.755, 12.977, 20.435], [-7.445, 11.289, 20.446], [-18.91, 16.372, 20.38], [-16.621, 14.682, 20.385], [-14.363, 12.965, 20.402], [-12.069, 11.286, 20.475], [-9.753, 9.576, 20.456], [-7.474, 7.855, 20.456], [-18.904, 12.961, 20.434], [-16.656, 11.273, 20.368], [-14.383, 9.571, 20.412], [-12.055, 12.989, 22.801], [-9.764, 11.288, 22.801], [-7.472, 9.587, 22.801], [-18.93, 14.69, 22.801], [-16.639, 12.989, 22.801], [-14.347, 11.288, 22.801], [-12.055, 9.587, 22.801], [-9.764, 14.69, 22.801], [-7.472, 12.989, 22.801], [-18.93, 11.288, 22.801], [-16.639, 16.392, 22.801], [-14.347, 14.69, 22.801], [-12.055, 14.69, 25.131], [-9.764, 12.989, 25.131], [-7.472, 11.288, 25.131], [-18.93, 16.392, 25.131], [-16.639, 14.69, 25.131], [-14.347, 12.989, 25.131], [-12.055, 11.288, 25.131], [-9.764, 9.587, 25.131], [-7.472, 7.886, 25.131], [-18.93, 12.989, 25.131], [-16.639, 11.288, 25.131], [-14.347, 9.587, 25.131]]}, "structure_relaxed_by_DFT": {"cell_angstrom": [[0.0, 6.805, 0.0], [-13.75, 3.402, 0.0], [0.0, 0.0, 30.631]], "elements": ["O", "O", "O", "O", "O", "O", "O", "La", "La", "La", "La", "La", "La", "La", "O", "O", "O", "O", "O", "O", "O", "La", "La", "La", "La", "La", "La", "La", "O", "O", "O", "O", "O", "O", "O", "O", "O", "O", "O", "O", "O", "O", "La", "La", "La", "La", "La", "La", "La", "O", "O", "O", "O", "O", "O", "O", "La", "La", "La", "La", "La", "La", "La", "O", "O", "O", "O", "O", "O", "O", "Nb", "Nb", "Nb", "Nb", "Nb", "Nb", "Nb", "Nb", "Nb", "Nb", "Nb", "Nb", "Nb", "Nb", "Nb", "Nb", "Nb", "Nb", "Nb", "Nb", "Nb", "Nb", "Nb", "Nb", "Nb", "Nb", "Nb", "Nb", "Nb", "Nb", "Nb", "Nb", "Nb", "Nb", "Nb", "Nb", "Nb", "Nb", "Nb", "Nb", "Nb", "Nb", "Nb", "Nb", "Nb", "Nb", "Nb", "Nb"], "positions_angstrom": [[-9.816, 5.675, 5.5], [-11.78, 9.077, 5.5], [-5.888, 5.675, 5.5], [-7.852, 2.272, 5.5], [-13.745, 5.675, 5.5], [-1.959, 5.675, 5.5], [-3.923, 2.272, 5.5], [-7.84, 4.549, 6.103], [-9.804, 7.951, 6.103], [-3.911, 4.549, 6.103], [-5.876, 7.951, 6.103], [-11.768, 4.549, 6.103], [-13.733, 7.951, 6.103], [-1.947, 1.147, 6.103], [-9.841, 3.388, 7.606], [-11.805, 6.79, 7.606], [-5.912, 3.388, 7.606], [-7.876, 6.79, 7.606], [-0.019, 6.79, 7.606], [-1.983, 3.388, 7.606], [-3.948, 6.79, 7.606], [-9.818, 5.673, 9.084], [-11.782, 9.076, 9.084], [-5.889, 5.673, 9.084], [-7.853, 2.271, 9.084], [-13.746, 5.673, 9.084], [-1.96, 5.673, 9.084], [-3.925, 2.271, 9.084], [-7.857, 4.536, 9.743], [-9.822, 7.939, 9.743], [-3.929, 4.536, 9.743], [-5.893, 7.939, 9.743], [-11.786, 4.536, 9.743], [0.0, 4.536, 9.743], [-1.964, 1.134, 9.743], [-9.817, 5.706, 11.526], [-11.786, 9.039, 11.576], [-5.889, 5.681, 11.513], [-7.848, 2.234, 11.577], [0.004, 2.28, 11.512], [-1.933, 5.662, 11.53], [-3.952, 2.262, 11.529], [-7.867, 4.54, 12.186], [-9.817, 7.946, 12.214], [-3.925, 4.55, 12.156], [-5.873, 7.907, 12.198], [-11.771, 4.541, 12.185], [-13.76, 7.908, 12.195], [-1.962, 1.148, 12.154], [-9.815, 3.528, 13.686], [-11.823, 6.625, 13.767], [-5.845, 3.513, 13.767], [-7.802, 6.626, 13.767], [-0.026, 0.118, 13.759], [-2.023, 3.357, 13.664], [-3.849, 6.761, 13.656], [-9.812, 5.669, 15.145], [-11.83, 9.04, 15.181], [-5.905, 5.636, 15.186], [-7.783, 2.228, 15.184], [0.022, 2.24, 15.176], [-1.974, 5.75, 15.076], [-3.893, 2.355, 15.093], [-8.018, 4.515, 16.514], [-9.809, 7.98, 15.607], [-3.764, 4.596, 16.345], [-5.723, 7.889, 15.628], [-11.6, 4.522, 16.515], [-0.135, 4.495, 15.616], [-2.1, 1.184, 16.351], [-12.017, 12.909, 18.052], [-9.806, 11.264, 18.005], [-7.534, 9.694, 18.111], [-18.884, 14.646, 18.046], [-16.587, 12.999, 17.922], [-14.458, 11.239, 18.033], [-12.066, 9.683, 18.112], [-9.81, 14.702, 17.754], [-7.586, 12.906, 18.052], [-19.226, 11.324, 17.773], [-16.745, 16.414, 17.915], [-14.13, 14.725, 17.761], [-12.084, 14.693, 20.308], [-9.798, 13.012, 20.29], [-7.488, 11.31, 20.316], [-18.958, 16.422, 20.256], [-16.639, 14.723, 20.246], [-14.382, 13.021, 20.258], [-12.104, 11.311, 20.32], [-9.798, 9.584, 20.286], [-7.51, 7.889, 20.307], [-18.946, 12.996, 20.264], [-16.695, 11.32, 20.244], [-14.395, 9.595, 20.261], [-12.085, 13.008, 22.597], [-9.794, 11.307, 22.597], [-7.502, 9.605, 22.597], [-18.96, 14.709, 22.597], [-16.669, 13.008, 22.597], [-14.377, 11.307, 22.597], [-12.085, 9.605, 22.597], [-9.794, 14.709, 22.597], [-7.502, 13.008, 22.597], [-18.96, 11.307, 22.597], [-16.669, 16.41, 22.597], [-14.377, 14.709, 22.597], [-12.085, 14.709, 24.927], [-9.794, 13.008, 24.927], [-7.502, 11.307, 24.927], [-18.96, 16.41, 24.927], [-16.669, 14.709, 24.927], [-14.377, 13.008, 24.927], [-12.085, 11.307, 24.927], [-9.794, 9.605, 24.927], [-7.502, 7.904, 24.927], [-18.96, 13.008, 24.927], [-16.669, 11.307, 24.927], [-14.377, 9.605, 24.927]]}, "notes_on_the_results": {"warnings": ["The ceramic's highest atom, from which the height is taken, is one O that stands 0.74 Å higher than the top of the bare face. It needn't have risen alone."]}, "run_times": ["search of a film's placings with PET-MAD (118 atoms): 79 s on 16 vCPUs (Intel Xeon).", "r²SCAN+rVV10 relaxation of a slab, 5 runs (48 to 118 atoms): 28 to 1,145 s each on 16 vCPUs (AMD EPYC, Intel Xeon).", "r²SCAN+rVV10 levels of a slab (118 atoms): 101 s on 16 vCPUs (AMD EPYC)."]}